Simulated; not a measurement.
{"formula": "BaSO4", "space_group": "Pnma", "property": "dielectric response", "method": {"name": "r²SCAN perturbation theory, at 0 K", "program": "dft", "known_error": "In our tests against measurements, in r²SCAN, electronic permittivities of main-group and closed-shell compounds were typically 4% too high (65 crystals), and static ones under 20 were 4% off (85, mostly measured at room temperature)."}, "notes": ["The indices and the reflectance, at normal incidence, hold well below the gap and above the vibrations, and the polarisability is by Clausius and Mossotti's relation. A single permittivity is a mean over directions, and the single index and the reflectance follow from the mean electronic permittivity. The principal indices are listed lowest first, and the birefringence is their spread.", "Tensors have x along a and y in the plane of a and b, and a Born tensor is that of the atom at its site's listed position, with a row for each direction of the field. An element's sites are numbered in the structure's order.", "The listed frequencies are harmonic, at Γ and transverse, with each degenerate set given once. Stability away from Γ wasn't calculated.", "The remaining notes are on the crystal's structure and ground state.", "The gap in r²SCAN is typically 20 to 30% too narrow, by our tests."], "caution": "The crystal's structure or ground state is in some doubt; see the notes after the results.", "structure": {"cell": {"a": 8.905, "b": 5.454, "c": 7.177}, "sites": [["Ba", "4c", 0.1845, 0.25, 0.1578], ["S", "4c", 0.0635, 0.25, 0.6906], ["O", "4c", 0.1851, 0.25, 0.5502], ["O", "4c", 0.4135, 0.25, 0.8941], ["O", "8d", 0.0807, 0.0291, 0.8115]], "relaxed_in": "r²SCAN", "starting_structure": "a measured one from the Crystallography Open Database"}, "values": {"static_permittivity": 11.0, "electronic_permittivity": 2.73, "ionic_permittivity": 8.26, "refractive_index": 1.65, "principal_refractive_indices": [1.647, 1.648, 1.662], "birefringence": 0.015, "reflectance_below_the_gap": 0.06, "electronic_polarisability_Å3_per_formula_unit": 7.61, "static_permittivity_tensor": [[8.45, 0, 0], [0, 16.0, 0], [0, 0, 8.52]], "electronic_permittivity_tensor": [[2.76, 0, 0], [0, 2.71, 0], [0, 0, 2.71]], "born_charges_e": [{"site": "Ba", "mean": 2.78, "tensor": [[2.88, 0, -0.19], [0, 2.68, 0], [-0.13, 0, 2.77]]}, {"site": "S", "mean": 3.49, "tensor": [[3.49, 0, 0.14], [0, 3.56, 0], [-0.03, 0, 3.41]]}, {"site": "O1", "mean": -1.54, "tensor": [[-1.6, 0, 0.55], [0, -1.22, 0], [0.61, 0, -1.8]]}, {"site": "O2", "mean": -1.49, "tensor": [[-2.16, 0, 0.59], [0, -1.05, 0], [0.58, 0, -1.27]]}, {"site": "O3", "mean": -1.61, "tensor": [[-1.31, 0.06, -0.09], [0.05, -1.98, 0.49], [-0.03, 0.47, -1.55]]}], "infrared_active_frequencies_cm-1": [64, 84, 104, 107, 117, 138, 155, 156, 176, 193, 207, 444, 459, 463, 595, 600, 602, 622, 639, 978, 979, 1055, 1093, 1110, 1160, 1224], "permittivity_that_each_adds": [3.71, 0.73, 0.04, 0.78, 0.47, 0.35, 0.45, 0.48, 0.6, 0.03, 0.05, 0.0, 0.0, 0.0, 0.06, 0.05, 0.0, 0.06, 0.0, 0.0, 0.0, 0.15, 0.13, 0.0, 0.12, 0.0], "other_optical_frequencies_cm-1": [49, 50, 66, 66, 73, 82, 88, 95, 122, 128, 132, 143, 145, 145, 151, 153, 154, 171, 177, 181, 186, 191, 441, 443, 452, 452, 462, 595, 608, 608, 609, 614, 623, 638, 981, 983, 1056, 1072, 1077, 1100, 1136, 1144, 1166], "highest_polar_longitudinal_frequency_cm-1": 1236}, "measured": ["The measured refractive index is 1.648, for visible light polarised along a (assessed by Fleischer et al., U.S. Geological Survey Bulletin 1627, 1984). In this crystal's measurements the axes have been renamed where needed, so that a, b and c should be those of about 8.88, 5.45 and 7.16 Å. The papers and the calculated cell may name them otherwise.", "The measured refractive index is 1.637, for visible light polarised along b (assessed by Fleischer et al., U.S. Geological Survey Bulletin 1627, 1984). In this crystal's measurements the axes have been renamed where needed, so that a, b and c should be those of about 8.88, 5.45 and 7.16 Å. The papers and the calculated cell may name them otherwise.", "The measured refractive index is 1.636, for visible light polarised along c (assessed by Fleischer et al., U.S. Geological Survey Bulletin 1627, 1984). In this crystal's measurements the axes have been renamed where needed, so that a, b and c should be those of about 8.88, 5.45 and 7.16 Å. The papers and the calculated cell may name them otherwise.", "An index that is measured with visible or near-infrared light lies above its long-wavelength limit, and the more so the nearer the light is to the gap.", "Measured: highest zone-centre phonon 1166 cm⁻¹ (295 K, Raman spectroscopy).", "Measured: highest zone-centre phonon 1167 cm⁻¹ (Raman).", "Measured: refractive index 1.648 (baryte, at 589.3 nm, birefringent).", "Measured: refractive index 1.64 (barite, at 589.3 nm).", "Measured: size of the birefringence 0.012 (barite, at 589 nm, approximate value).", "Measured: size of the birefringence 0.012 (baryte, single crystal, at 589 nm).", "Measured: static permittivity 7.62 (principal axis I).", "Measured: static permittivity 12.25 (principal axis II).", "Measured: static permittivity 7.3 (barite, powder, mineral filler grade)."], "ground_state": {"method": "r²SCAN", "program": "dft", "energy_above_hull_meV_per_atom": 0, "magnetic_order": "none"}, "notes_on_the_results": {"notes": ["Of the 8.26 that the ions add to the mean permittivity, 3.71 comes from the vibration at 64 cm⁻¹ (kinetic energy 64% O, 25% Ba and 10% S), 0.78 from that at 107 cm⁻¹ (59% Ba and 34% O) and 0.73 from that at 84 cm⁻¹ (57% O and 39% Ba). The polar vibrations' mean frequency, weighted by what each adds and taken over inverse squares, is 83 cm⁻¹.", "The lowest optical vibration's kinetic energy is 79% Ba and 20% O, and the highest one's 55% O and 45% S.", "The structure's symmetry forbids piezoelectricity.", "The remaining notes are on the crystal's structure and ground state.", "Learned potentials relaxed some other structures of this formula and put them higher, and DFT didn't calculate them, so one may still be lower."]}, "run_times": {"this_property": ["r²SCAN DFPT Γ-point phonons, permittivity and Born charges with their ground state (24 atoms, 36 k-points, further k-points of its own for the field's response): 50 s on 16 vCPUs (AMD EPYC)."]}}